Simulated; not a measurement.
{"formula": "BN", "space_group": "F-43m", "property": "a first look at the mean thermal expansion and, from orthorhombic up, each axis's", "method": {"name": "quasi-harmonic phonons in a learned potential, starting from the crystal as relaxed in r²SCAN", "program": "the learned potential PET-OMat", "settings": {"potential": "PET-OMat"}, "run_in": "PET-OMat", "by_quantity": ["bulk modulus: PET-OMat, Reuss's bound at 300 K, on a structure that the potential relaxed and DFT didn't", "Grüneisen parameter, linear thermal expansion: PET-OMat, quasi-harmonic to first order, on a structure that the potential relaxed and DFT didn't, at 300 K", "heat capacity: PET-OMat, quasi-harmonic to first order, at constant pressure, on a structure that the potential relaxed and DFT didn't, at 300 K", "mean linear thermal expansion: PET-OMat, quasi-harmonic to first order, on a structure that the potential relaxed and DFT didn't"], "in_general": "The potential, not DFT, relaxes the crystal, whose phonons are calculated with it pulled and pushed. Grüneisen's relation gives the expansion, at the volume of 0 K. A potential's phonons can change erratically with strain. Which axis expands most is often wrong. The potential gives the forces and stresses. Our own scripts relax the crystal and take its compliance and force constants by finite differences, phonopy interpolates those, and the scripts sum over the modes.", "caveats": ["This first-order formula was chosen here over the full quasi-harmonic one because it matched measured expansions better, and this crystal may have been among those compared."]}, "notes": ["Thermal expansion, quasi-harmonic to first order, in the learned potential PET-OMat, which learned PBE. The potential itself relaxed the crystal, to 5.94 Å³ per atom, and every value here is for that structure, which DFT didn't relax. The phonons are on a dense mesh, with the crystal pulled and pushed a little. It leaves out electrons, spins, defects, melting and other changes of phase, and any anharmonicity beyond the modes' shift with strain."], "values": {"mean_linear_thermal_expansion_at_300_K_by_a_learned_potential_in_10⁻⁶/K": 1.7, "mean_linear_thermal_expansion_from_300_to_1000_K_by_a_learned_potential_in_10⁻⁶/K": 4.0, "mean_Grüneisen_parameter_at_300_K_by_a_learned_potential": 0.75, "thermal_pressure_coefficient_at_300_K_by_a_learned_potential_in_MPa/K": 1.81, "Reuss_bulk_modulus_at_300_K_by_a_learned_potential_in_GPa": "356.2 (and 369.0 at 0 K without vibrations)", "heat_capacity_at_constant_pressure_at_300_K_by_a_learned_potential_in_J/(K·mol_of_atoms)": 8.7, "thermal_expansion_along_a_at_300_K_by_a_learned_potential_in_10⁻⁶/K": 1.7, "thermal_expansion_along_b_at_300_K_by_a_learned_potential_in_10⁻⁶/K": 1.7, "thermal_expansion_along_c_at_300_K_by_a_learned_potential_in_10⁻⁶/K": 1.7}, "structure": {"cell": {"a": 3.61}, "sites": [["B", "4a", 0, 0, 0], ["N", "4c", 0.25, 0.25, 0.25]], "relaxed_in": "r²SCAN", "starting_structure": "a measured one from the Crystallography Open Database"}, "notes_on_the_results": {"notes": ["At 300 K the mean linear coefficient is 1.7 × 10⁻⁶/K. The mean coefficient is 0.1 at 100 K, 0.6 at 200 K, 2.7 at 400 K, 3.5 at 500 K, 4.4 at 700 K, 5.1 at 1000 K and 5.4 at 1300 K, and averages 4.0 from 300 to 1000 K. The modes and the stiffness are kept as at 0 K, so a real crystal's coefficient usually rises further when hot.", "At 300 K the coefficient is the mean Grüneisen parameter, 0.75, times the heat capacity, 2.41 J/(K cm³), over three times the bulk modulus, 356.7 GPa by Reuss's bound, all at the volume that zero-point motion gives at 0 K. The first two multiply to the thermal pressure coefficient, by which the pressure rises at fixed volume: 1.81 MPa/K.", "The lowest third of the modes, at 543 cm⁻¹ on average and with 55% of their kinetic energy on N, have a Grüneisen parameter of 0.45, and add 0.6 × 10⁻⁶/K to the mean coefficient. For the middle third (867 cm⁻¹, 54% on N) those are 1.15 and 0.7, and for the highest (1032 cm⁻¹, 58% on B) 1.11 and 0.4.", "Zero-point motion changes the static crystal's volume by +1.09%, and warming to 300 K by a further +0.04%. That takes the bulk modulus from the static crystal's 369.0 GPa to 356.2. The heat capacity at 300 K is 8.7 J/(K·mol of atoms) at constant volume, and 8.7 at constant pressure."]}, "run_times": {"this_calculation": ["The learned potential PET-OMat, relaxation (2 atoms): 6 s on 4 vCPUs (AMD EPYC).", "The learned potential PET-OMat, relaxation, and quasi-harmonic phonons in supercells (2-atom unit cell): 25 s on 4 vCPUs (AMD EPYC).", "Together these used 2.1 vCPU-minutes."]}}